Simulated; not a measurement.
{"molecule": "NbO2Cl", "what": "How chlorodioxoniobium ionises, takes up an electron and breaks into ions, in the gas", "formula": "ClNbO2", "about": "Each species is calculated as one molecule in vacuum, in its lowest form found. Molecules are chosen to fill series, and some have never been made.", "series": ["The ions of MO2Cl, in the gas", "The ions of NbO2X, in the gas", "The ions of NbOₙCl, in the gas", "Ions by the loss of O from MO2Cl, in the gas", "Ions by the loss of O from NbO2X, in the gas", "Ions by the loss of Cl from MO2Cl, in the gas", "Ions by the loss of X from NbO2X, in the gas", "Ions by the loss of Cl from NbOₙCl, in the gas"], "method": {"program": "PySCF 2.15.1, with density fitting. Our own code converges most of its orbitals, by direct minimisation, moves the atoms, and does some of its sums in a faster order.", "structures": "Relaxed in ωB97X-D3(BJ) and def2-TZVP (def2-SVP on C and H past 12 atoms), with core potentials beyond Kr, and with diffuse s and p functions for an anion. Differences of its forces gave the harmonic vibrations. Hirshfeld's charges and spins rest on spherical, spin-restricted Hartree–Fock atoms in their ground configurations, with fractional fillings.", "search": "A neutral's shapes, conformers and spins were searched with the learned potential OrbMol-v2, and then with DFT. Each ion was relaxed in its likely spins, first in def2-SVP, from the neutral's structure, from forms that the potential proposed and, with up to 8 atoms, from stretched and bent ones. It's the lowest form that any start reached, even if its bonds changed. Other isomers weren't searched for, and may lie lower.", "energies": "Differences of single points on those structures, with all electrons and scalar relativity (X2C), in x2c-TZVPPall with diffuse s, p and d functions (on H, x2c-TZVPall with a diffuse s). Each electronic state is the lowest found in ωB97X-D3(BJ), and the other methods start from it. Open shells are unrestricted, and so is a singlet where that was found to lower it. The main method is ωB97M-V, whose VV10 term is added after convergence, and B2GP-PLYP is a double hybrid. Each species has the spin that is lowest in ωB97M-V, unless all three other functionals put another lower. PBE0, and r²SCAN more so, tend to spread a hole or an extra electron too widely, which makes such ions too stable. An anion counts only if it holds its electron, in ωB97M-V and at its own structure, since the energy of one that doesn't depends on the basis.", "CCSD(T)": "On BHandHLYP's determinant of the same state, in x2c-QZVPPall with diffuse s to f functions (on H, x2c-TZVPPall with diffuse s and p). The empty orbitals are cut to the natural ones with fillings over about 10⁻⁴, and MP2 adds the rest. The valence is correlated, with the outer core of groups 1 to 12 and the filled d shell of groups 13 and 14. It isn't extrapolated to a complete basis.", "shared_terms": "Every method's value includes the same spin–orbit shift, from two-component X2C with Boettger's screening, in a split-valence basis, with 30% exact and 70% non-collinear Slater exchange, whose spin part is scaled where a transition metal's spin would otherwise change. In tests that scaling itself lowered a state by up to 0.14 eV (2% of an ionisation energy), and which states had it isn't recorded. The shift can also miss much of a degenerate level's lowering, which matters most in small radicals of heavy metals. Adiabatic values and thresholds are for 0 K, with the same unscaled zero-point energies. Vertical ones have none. An affinity is positive where the anion lies below the neutral."}, "checks_against_measurements": ["On 24 measured vertical ionisation energies of transition metals' compounds (d⁰ and d¹⁰ halides and oxides, metallocenes and two carbonyls), ωB97M-V is off by a mean of 0.22 eV (2.3%), which passes the limit of 5% that was set beforehand, as do its trends. It had no case like this one, so this counts as unchecked.", "On 23 measured adiabatic ionisation energies of transition metals' compounds (small oxides, carbonyls, Cp compounds and three monofluorides), ωB97M-V is off by a mean of 0.22 eV (2.9%), which passes the limit of 5% that was set beforehand, as do its trends. It had no case like this one, so this counts as unchecked.", "On 36 measured adiabatic electron affinities of transition metals' compounds (mostly oxides and carbonyls, with only two halides), ωB97M-V is off by a mean of 0.20 eV (9.8%), which passes the limit of 12% that was set beforehand, as do its trends. It had no case like this one, so this counts as unchecked.", "On 14 measured vertical detachment energies (two thirds of them of metal halides' closed-shell anions), ωB97M-V is off by a mean of 0.13 eV (2.7%), but that is too few to judge. It gave no value for 1 more. Its mean signed error is -2.0%, and its largest is 0.22 eV. Its differences between related molecules are 17% off, and 5 of the 5 that are clearly not zero have the right sign. The other methods' mean errors are PBE0-D3(BJ) 11.1% on 14, r²SCAN-D4 15.0% on 14, B2GP-PLYP-D3(BJ) 5.4% on 14, CCSD(T) 1.2% on 14.", "On 16 measured thresholds of dissociative ionisation (of halomethanes, three hydrides and three carbonyls), ωB97M-V is off by a mean of 0.25 eV (2.1%), which passes the limit of 3% that was set beforehand, as do its trends. It had no case like this one, so this counts as unchecked.", "Vertical affinities and the other thresholds have no check of their own."], "check_of_the_search": "120 of these molecules, of up to 25 atoms, were drawn at random and calculated again from other starts, with twice the search. Of 63 main-group ones, 59 kept their ionisation energies and adiabatic affinity within 0.05 eV (about 0.5% of an ionisation energy), and in 1 a value changed by over 0.2 eV or only one search found the ion. Of 57 with a transition metal, 54 kept their ionisation energies and adiabatic affinity within 0.05 eV (about 0.5% of an ionisation energy), and in none a value changed by over 0.2 eV or only one search found the ion.", "check_in_a_second_code": "Psi4 1.11 repeated ωB97M-V's single points for 56 small molecules drawn at random, from its own first guess and with no search for the electronic state. Of 99 adiabatic ionisation energies and affinities, 88 agree within 0.02 eV (about 0.2% of an ionisation energy, or 1% of an affinity), and 9 differ by over 0.1 eV. In 8 of those Psi4's total energies are the higher, as they would be if it stopped in a higher state. The median difference is 0.3 meV. ", "doubts": ["Some of these results are doubtful; see the notes after them."], "ionisation": {"vertical_ionisation_energy": {"eV": {"ωB97M-V": 11.16, "PBE0-D3(BJ)": 10.95, "r²SCAN-D4": 10.82, "B2GP-PLYP-D3(BJ)": 11.48, "CCSD(T)": 11.22}, "agreement": "They agree on its sign, and span 0.66 eV (6% of ωB97M-V's).", "of_which_eV": {"spin–orbit": 0.0}}, "adiabatic_ionisation_energy": {"eV": {"ωB97M-V": 10.73, "PBE0-D3(BJ)": 10.57, "r²SCAN-D4": 10.47, "B2GP-PLYP-D3(BJ)": 10.88, "CCSD(T)": 10.83}, "agreement": "They agree on its sign, and span 0.41 eV (4% of ωB97M-V's).", "of_which_eV": {"zero-point": -0.02, "spin–orbit": 0.0}}, "the_ion's_relaxation_from_the_neutral's_structure_in_ωB97M-V_eV": -0.4, "the_orbital_that_is_emptied_in_ωB97M-V": {"percent_on": {"O 2p": 98}, "rms_radius_Å": 1.6, "without_that_electron_it_is_a": "doublet"}}, "attachment": {"vertical_electron_affinity": {"eV": {"ωB97M-V": 2.25, "PBE0-D3(BJ)": 2.27, "r²SCAN-D4": 2.23, "B2GP-PLYP-D3(BJ)": 2.11, "CCSD(T)": 2.22}, "agreement": "They agree on its sign, and span 0.16 eV (7% of ωB97M-V's).", "of_which_eV": {"spin–orbit": 0.0}}, "adiabatic_electron_affinity": {"eV": {"ωB97M-V": 2.44, "PBE0-D3(BJ)": 2.43, "r²SCAN-D4": 2.43, "B2GP-PLYP-D3(BJ)": 2.33, "CCSD(T)": 2.44}, "agreement": "They agree on its sign, and span 0.11 eV (5% of ωB97M-V's).", "of_which_eV": {"zero-point": 0.02, "spin–orbit": 0.0}}, "anion's_vertical_detachment_energy": {"eV": {"ωB97M-V": 2.61, "PBE0-D3(BJ)": 2.62, "r²SCAN-D4": 2.56, "B2GP-PLYP-D3(BJ)": 2.4, "CCSD(T)": 2.52}, "agreement": "They agree on its sign, and span 0.22 eV (8% of ωB97M-V's).", "of_which_eV": {"spin–orbit": 0.0}}, "the_ion's_relaxation_from_the_neutral's_structure_in_ωB97M-V_eV": -0.17, "the_extra_electron's_orbital_in_the_relaxed_anion_in_ωB97M-V": {"percent_on": {"Nb 4d": 54, "Nb 5s": 29, "O 2p": 10, "beyond the free atoms' filled and partly filled shells": 7}, "rms_radius_Å": 1.6, "without_that_electron_it_is_a": "singlet"}}, "breaking": {"a_threshold_is": "The least energy that an electron has to bring, for two parts at rest in their lowest forms. An ion can appear later than that, since no barrier or rate of breaking is calculated, and attachment happens only at the molecule's resonances, which aren't calculated either. A negative threshold means that the step gives out energy. To break a bond into neutrals or an ion pair, an electron usually has to excite the molecule first, which can take several eV more than the energy given. Only the breaks that are listed were calculated, and another, such as one within a ligand or the loss of H2 or HX, may need less.", "breaks": [{"parts": [{"species": "NbOCl", "name": "chlorooxoniobium", "spins": {"NbOCl": "triplet", "NbOCl⁺": "doublet", "NbOCl⁻": "quartet"}, "in_ωB97M-V_eV": {"adiabatic ionisation energy": 7.9, "adiabatic electron affinity": 1.63}}, {"species": "O", "name": "oxygen atom", "spins": {"O": "triplet", "O⁺": "quartet", "O⁻": "doublet"}, "in_ωB97M-V_eV": {"adiabatic ionisation energy": 13.79, "adiabatic electron affinity": 1.47}}], "thresholds": [{"bond dissociation energy at 0 K": "NbO2Cl → NbOCl + O", "eV": {"ωB97M-V": 6.6, "PBE0-D3(BJ)": 6.52, "r²SCAN-D4": 6.83, "B2GP-PLYP-D3(BJ)": 6.92, "CCSD(T)": 6.88}, "agreement": "They agree on its sign, and span 0.40 eV (6% of ωB97M-V's).", "of_which_eV": {"zero-point": -0.1, "spin–orbit": 0.0}}, {"dissociative ionisation": "e⁻ + NbO2Cl → NbOCl⁺ + O + 2 e⁻", "eV": {"ωB97M-V": 14.49, "PBE0-D3(BJ)": 14.44, "r²SCAN-D4": 14.72, "B2GP-PLYP-D3(BJ)": 14.7, "CCSD(T)": 14.71}, "agreement": "They agree on its sign, and span 0.28 eV (2% of ωB97M-V's).", "of_which_eV": {"zero-point": -0.08, "spin–orbit": 0.0}, "dissociation_energy_of_NbO2Cl⁺_into_these_in_ωB97M-V_eV": 3.76}, {"dissociative ionisation": "e⁻ + NbO2Cl → NbOCl + O⁺ + 2 e⁻", "eV": {"ωB97M-V": 20.38, "PBE0-D3(BJ)": 20.35, "r²SCAN-D4": 20.52, "B2GP-PLYP-D3(BJ)": 20.57, "CCSD(T)": 20.39}, "agreement": "They agree on its sign, and span 0.22 eV (1% of ωB97M-V's).", "of_which_eV": {"zero-point": -0.1, "spin–orbit": 0.0}, "dissociation_energy_of_NbO2Cl⁺_into_these_in_ωB97M-V_eV": 9.65}, {"dissociative attachment": "e⁻ + NbO2Cl → NbOCl⁻ + O", "eV": {"ωB97M-V": 4.97, "PBE0-D3(BJ)": 4.84, "r²SCAN-D4": 5.18, "B2GP-PLYP-D3(BJ)": 5.33, "CCSD(T)": 5.17}, "agreement": "They agree on its sign, and span 0.49 eV (10% of ωB97M-V's).", "of_which_eV": {"zero-point": -0.11, "spin–orbit": 0.0}, "dissociation_energy_of_NbO2Cl⁻_into_these_in_ωB97M-V_eV": 7.41}, {"dissociative attachment": "e⁻ + NbO2Cl → NbOCl + O⁻", "eV": {"ωB97M-V": 5.13, "PBE0-D3(BJ)": 5.15, "r²SCAN-D4": 5.34, "B2GP-PLYP-D3(BJ)": 5.54, "CCSD(T)": 5.49}, "agreement": "They agree on its sign, and span 0.41 eV (8% of ωB97M-V's).", "of_which_eV": {"zero-point": -0.1, "spin–orbit": 0.0}, "dissociation_energy_of_NbO2Cl⁻_into_these_in_ωB97M-V_eV": 7.57}, {"ion pair": "e⁻ + NbO2Cl → NbOCl⁺ + O⁻ + e⁻", "eV": {"ωB97M-V": 13.02, "PBE0-D3(BJ)": 13.08, "r²SCAN-D4": 13.23, "B2GP-PLYP-D3(BJ)": 13.33, "CCSD(T)": 13.32}, "agreement": "They agree on its sign, and span 0.31 eV (2% of ωB97M-V's).", "of_which_eV": {"zero-point": -0.08, "spin–orbit": -0.01}}]}, {"parts": [{"species": "NbO2", "name": "niobium dioxide", "spins": {"NbO2": "doublet", "NbO2⁺": "singlet", "NbO2⁻": "singlet"}, "in_ωB97M-V_eV": {"adiabatic ionisation energy": 7.75, "adiabatic electron affinity": 1.76}}, {"species": "Cl", "name": "chlorine atom", "spins": {"Cl": "doublet", "Cl⁺": "triplet", "Cl⁻": "singlet"}, "in_ωB97M-V_eV": {"adiabatic ionisation energy": 12.99, "adiabatic electron affinity": 3.59}}], "thresholds": [{"bond dissociation energy at 0 K": "NbO2Cl → NbO2 + Cl", "eV": {"ωB97M-V": 4.79, "PBE0-D3(BJ)": 4.66, "r²SCAN-D4": 4.72, "B2GP-PLYP-D3(BJ)": 4.68, "CCSD(T)": 4.67}, "agreement": "They agree on its sign, and span 0.13 eV (3% of ωB97M-V's).", "of_which_eV": {"zero-point": -0.05, "spin–orbit": -0.04}}, {"dissociative ionisation": "e⁻ + NbO2Cl → NbO2⁺ + Cl + 2 e⁻", "eV": {"ωB97M-V": 12.54, "PBE0-D3(BJ)": 12.56, "r²SCAN-D4": 12.61, "B2GP-PLYP-D3(BJ)": 12.42, "CCSD(T)": 12.46}, "agreement": "They agree on its sign, and span 0.19 eV (2% of ωB97M-V's).", "of_which_eV": {"zero-point": -0.03, "spin–orbit": -0.04}, "dissociation_energy_of_NbO2Cl⁺_into_these_in_ωB97M-V_eV": 1.81}, {"dissociative ionisation": "e⁻ + NbO2Cl → NbO2 + Cl⁺ + 2 e⁻", "eV": {"ωB97M-V": 17.78, "PBE0-D3(BJ)": 17.64, "r²SCAN-D4": 17.75, "B2GP-PLYP-D3(BJ)": 17.57, "CCSD(T)": 17.58}, "agreement": "They agree on its sign, and span 0.21 eV (1% of ωB97M-V's).", "of_which_eV": {"zero-point": -0.05, "spin–orbit": -0.01}, "dissociation_energy_of_NbO2Cl⁺_into_these_in_ωB97M-V_eV": 7.05}, {"dissociative attachment": "e⁻ + NbO2Cl → NbO2⁻ + Cl", "eV": {"ωB97M-V": 3.03, "PBE0-D3(BJ)": 3.0, "r²SCAN-D4": 3.06, "B2GP-PLYP-D3(BJ)": 3.11, "CCSD(T)": 2.84}, "agreement": "They agree on its sign, and span 0.27 eV (9% of ωB97M-V's).", "of_which_eV": {"zero-point": -0.06, "spin–orbit": -0.05}, "dissociation_energy_of_NbO2Cl⁻_into_these_in_ωB97M-V_eV": 5.47}, {"dissociative attachment": "e⁻ + NbO2Cl → NbO2 + Cl⁻", "eV": {"ωB97M-V": 1.21, "PBE0-D3(BJ)": 1.14, "r²SCAN-D4": 1.15, "B2GP-PLYP-D3(BJ)": 1.18, "CCSD(T)": 1.15}, "agreement": "They agree on its sign, and span 0.07 eV (6% of ωB97M-V's).", "of_which_eV": {"zero-point": -0.05, "spin–orbit": 0.0}, "dissociation_energy_of_NbO2Cl⁻_into_these_in_ωB97M-V_eV": 3.65}, {"ion pair": "e⁻ + NbO2Cl → NbO2⁺ + Cl⁻ + e⁻", "eV": {"ωB97M-V": 8.95, "PBE0-D3(BJ)": 9.04, "r²SCAN-D4": 9.04, "B2GP-PLYP-D3(BJ)": 8.91, "CCSD(T)": 8.94}, "agreement": "They agree on its sign, and span 0.13 eV (1% of ωB97M-V's).", "of_which_eV": {"zero-point": -0.03, "spin–orbit": 0.0}}]}], "notes": ["In ωB97M-V the lowest dissociative ionisation here is e⁻ + NbO2Cl → NbO2⁺ + Cl + 2 e⁻, at 12.54 eV. It's the lowest in the other methods too.", "In ωB97M-V the lowest dissociative attachment here is e⁻ + NbO2Cl → NbO2 + Cl⁻, at 1.21 eV. It's the lowest in the other methods too."]}, "structures": [{"species": "NbO2Cl", "spin": "singlet", "starts_relaxed": {"by the learned potential": 16, "by DFT": 5}, "in_ωB97X-D3(BJ)": {"parts": [{"part": "Nb", "count": 1, "Hirshfeld_charge_e": 1.05}, {"part": "O", "count": 2, "distances_Å": {"Nb–O": 1.697}, "Hirshfeld_charge_e": -0.4}, {"part": "Cl", "count": 1, "distances_Å": {"Nb–Cl": 2.332}, "Hirshfeld_charge_e": -0.25}], "angles_degrees": {"Cl–Nb–O": [116], "O–Nb–O": [107]}, "zero_point_energy_eV": 0.195, "harmonic_wavenumbers_cm⁻¹": "133 167 327 439 1010 1062", "atoms_Å": "Nb 0.000 0.000 0.000; O -0.296 1.169 -1.194; O -1.072 0.297 1.281; Cl 2.231 -0.352 0.579"}}, {"species": "NbO2Cl⁺", "spin": "doublet", "⟨S²⟩_in_ωB97M-V": 0.77, "starts_relaxed": {"by the learned potential": 20, "by DFT": 8}, "in_ωB97X-D3(BJ)": {"parts": [{"part": "Nb", "count": 1, "Hirshfeld_charge_e": 1.3, "Hirshfeld_spin": -0.1}, {"part": "O", "count": 1, "distances_Å": {"Nb–O": 1.657}, "Hirshfeld_charge_e": -0.2, "Hirshfeld_spin": 0.2}, {"part": "O", "count": 1, "distances_Å": {"Nb–O": 1.838}, "Hirshfeld_charge_e": -0.08, "Hirshfeld_spin": 0.89}, {"part": "Cl", "count": 1, "distances_Å": {"Nb–Cl": 2.219}, "Hirshfeld_charge_e": -0.01, "Hirshfeld_spin": 0.0}], "angles_degrees": {"Cl–Nb–O": [109, 110], "O–Nb–O": [99]}, "zero_point_energy_eV": 0.174, "harmonic_wavenumbers_cm⁻¹": "154 197 228 496 662 1073", "atoms_Å": "Nb 0.000 0.000 0.000; O -0.619 0.138 -1.531; O -1.483 -0.684 0.843; Cl 1.621 -1.515 -0.013"}}, {"species": "NbO2Cl⁻", "spin": "doublet", "⟨S²⟩_in_ωB97M-V": 0.75, "starts_relaxed": {"by the learned potential": 20, "by DFT": 8}, "in_ωB97X-D3(BJ)": {"parts": [{"part": "Nb", "count": 1, "Hirshfeld_charge_e": 0.49, "Hirshfeld_spin": 0.96}, {"part": "O", "count": 2, "distances_Å": {"Nb–O": 1.743}, "Hirshfeld_charge_e": -0.55, "Hirshfeld_spin": 0.01}, {"part": "Cl", "count": 1, "distances_Å": {"Nb–Cl": 2.416}, "Hirshfeld_charge_e": -0.39, "Hirshfeld_spin": 0.02}], "angles_degrees": {"Cl–Nb–O": [119], "O–Nb–O": [112]}, "zero_point_energy_eV": 0.172, "harmonic_wavenumbers_cm⁻¹": "94 150 273 376 913 968", "atoms_Å": "Nb 0.000 0.000 0.000; O -0.698 0.119 -1.593; O -1.205 -0.251 1.234; Cl 2.180 -1.009 0.259"}}], "notes_on_the_results": {"doubts": ["ωB97M-V is 0.36 eV from CCSD(T) for e⁻ + NbO2Cl → NbOCl + O⁻, so the main value is unsure.", "CCSD(T) is unsure, since its triples move it by 0.68 eV for e⁻ + NbO2Cl → NbOCl + O⁺ + 2 e⁻ (and over 0.6 eV for 2 more thresholds).", "In ωB97M-V, NbO2⁻ is a mixture of spins (⟨S²⟩ is 0.41, against 0.00 for a pure singlet), and no energy is corrected for that.", "In the reference determinant of B2GP-PLYP-D3(BJ), NbO2Cl⁺ at the neutral's structure is a mixture of spins (⟨S²⟩ is 0.92, against 0.75 for a pure doublet), which makes B2GP-PLYP-D3(BJ) less sure."]}, "run_times": ["search over shapes, conformers and spins, with the learned potential OrbMol-v2, 3 runs (3 to 4 atoms): 10 to 14 s each on 4 vCPUs (AMD EPYC).", "ωB97X-D3(BJ) relaxations of a neutral species, with its vibrations, and its single points in four functionals and with spin–orbit coupling, and its ions at that structure, its Hartree–Fock orbitals and its dipole in small fields, in PySCF, 5 runs (1 to 4 atoms): 20 to 600 s each on 4 vCPUs (AMD EPYC, Intel Xeon).", "CCSD(T) in a quadruple-zeta basis, in PySCF, 12 runs (3 to 4 atoms): 30 to 724 s each on 8 vCPUs (AMD EPYC).", "search over the ions' shapes, conformers and spins, with the learned potential OrbMol-v2, 3 runs (3 to 4 atoms): 14 to 19 s each on 4 vCPUs (AMD EPYC).", "ωB97X-D3(BJ) relaxations of a cation, with its vibrations, and its single points in four functionals and with spin–orbit coupling, in PySCF, 5 runs (1 to 4 atoms): 7 to 422 s each on 4 vCPUs (AMD EPYC).", "ωB97X-D3(BJ) relaxations of an anion, with its vibrations, and its single points in four functionals and with spin–orbit coupling, in PySCF, 5 runs (1 to 4 atoms): 10 to 490 s each on 4 vCPUs (AMD EPYC).", "CCSD(T) in a quadruple-zeta basis, in PySCF, 6 runs (1 atoms): 5 to 10 s each on 4 vCPUs (AMD EPYC)."]}